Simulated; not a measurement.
{"material": "amorphous SiO₂/largely crystalline HfO₂ with an oxide layer of Ce", "family": "dipole layers between amorphous silica and largely crystalline hafnia", "design": {"dopant": "Ce", "codopant": null, "share": 50}, "added_cations_1e14_per_cm2": {"Ce": 7.26}, "method": "Learned potentials made this structure. NEP89 quenched the two films, and PET-MAD relaxed them, and then, with every mass set to 25 u, melted the middle of the stack at 5000 K, held it at 3200 K for 4.5 ps, cooled it to 1400 K in 9 ps and then to 100 K, and relaxed it. r²SCAN at 500 eV (PAW, Γ point, dipole correction) then relaxed it for up to 12 steps, towards 0.12 eV/Å. Atoms tagged 0 stayed where the potentials put them, and those tagged 2 moved as one body. The undoped stacks' and crystalline oxides' values were calculated beforehand in the DFT code, with the same PAW files. A threshold shift is the vacuum step of a blank, which is the same stack with a layer of HfO₂, less this stack's.", "check_against_measurements": "This method missed its check: for six elements, differences between mean shifts were 0.32 V off, where 0.25 was allowed and predicting no change gives 0.44. That supports a large change's direction, and not its size. The other quantities are unchecked. No measured shift was compared for Ce.", "limits": "There is no silicon channel, gate metal or fixed charge, and the layer was put at the interface by hand. The potentials have no explicit long-range electrostatics. PET-MAD's energies favour large dipoles more than r²SCAN's do, so it probably exaggerates differences between layers. The slab's free faces can set its gap. The melt's height is fixed by an assumed volume for each oxide, which the added thickness mostly repeats.", "note": "This is one small glass. Its step scatters from glass to glass by 0.6 to 1.2 V, depending on the layer, so only the mean of many is a prediction. A state's shares are as the DFT code divides it among the atoms, and another division would give other shares.", "zero_of_the_shifts": "The blank only adds HfO₂ to HfO₂, which should shift nothing, yet its vacuum step lies 0.26 ± 0.05 V from that of the stack with no layer, for an unknown cause. So the zero of these shifts is unsure by about that much, and those from the blank were mostly more negative than the measured ones.", "threshold_shift_of_all_cells_V": {"mean": -0.481, "standard_error": 0.057, "cells": 124, "mean_from_the_stack_with_no_layer": -0.22}, "r2SCAN": {"vacuum_step_hafnia_less_silica_eV": -1.179, "slab_gap_eV": 1.667, "highest_filled_state_shares": {"O": 0.91, "Si": 0.0, "Hf": 0.02, "Ce": 0.06}, "lowest_empty_state_shares": {"O": 0.04, "Si": 0.0, "Hf": 0.0, "Ce": 0.96}, "threshold_shift_V": -0.466, "largest_force_left_eV_per_angstrom": 0.104, "dopants": {"Ce": {"effective_coordination_number": 4.81, "oxygen_bond_angstrom": 2.235, "share_of_its_oxygens_on_Si": 0.19, "share_of_its_oxygens_on_Hf": 0.83}}, "Si_O_Si_bridges": 43, "oxygens_on_one_Si": 10, "O_O_bonds": 0}, "structure_from_the_learned_potentials": {"cell_angstrom": [10.5, 10.5, 29.0], "elements": "O O O O O O Si Si Si O O O Si O Si Si Si Si O O O O O Si O O O Si O O Si O O O Si O O O Si O O Si O O O O O Si Si O Si O O O O O Si O O Si O Si O Si Si Si O O Si O O O O Hf Hf O Hf Hf O O Hf O O O Hf O O O O O O O Hf O Hf O O O O O Hf Hf O O O Hf Hf Hf O Hf O Hf O O O Hf O Hf O O O O O Hf O O O O O Hf O O Hf O Hf O O O Hf O O Hf Hf O O Ce O Ce O Ce O O O Ce O Ce O Ce O O O O Ce O O O Ce O", "tags": "110011000000110100011000011101011011011011000001000010111000010101010111122221121222212121222121212221222112111121121212212111122212111111112212111111111111111111111111", "positions_angstrom": [[0.71, 5.908, 11.957], [4.372, 2.06, 12.026], [2.245, 6.961, 5.854], [9.739, 0.756, 5.068], [10.129, 1.426, 10.212], [6.213, 10.1, 10.451], [4.377, 3.445, 6.636], [8.325, 4.834, 6.416], [2.793, 5.748, 6.783], [3.972, 4.904, 6.003], [1.731, 2.239, 8.706], [9.006, 8.667, 5.395], [6.555, 7.41, 13.228], [5.0, 8.048, 12.933], [6.05, 4.673, 8.644], [7.36, 9.583, 11.492], [5.438, 9.182, 6.472], [8.047, 7.608, 6.192], [8.058, 1.578, 6.838], [7.751, 6.11, 16.783], [4.146, 8.052, 10.282], [2.16, 9.079, 7.605], [0.265, 2.458, 6.644], [9.608, 6.411, 8.427], [4.755, 3.789, 8.196], [6.903, 3.81, 9.775], [8.934, 4.444, 11.889], [10.21, 10.348, 10.748], [3.973, 8.956, 5.796], [6.435, 2.906, 13.242], [6.451, 1.424, 6.716], [8.898, 0.093, 15.337], [3.074, 5.776, 10.657], [10.213, 9.863, 7.275], [10.158, 5.06, 11.083], [2.019, 1.664, 11.176], [1.187, 9.284, 5.197], [5.509, 6.034, 9.347], [4.935, 2.306, 13.546], [9.506, 5.06, 7.529], [9.526, 6.05, 9.969], [2.295, 6.138, 12.058], [5.422, 9.258, 8.115], [1.712, 4.614, 7.254], [3.032, 2.526, 6.522], [6.487, 8.022, 6.066], [5.645, 2.652, 6.004], [4.003, 6.573, 9.57], [9.346, 2.083, 5.978], [3.34, 6.514, 8.095], [2.411, 8.58, 6.069], [6.914, 4.845, 7.263], [0.26, 10.214, 12.227], [8.411, 7.38, 7.801], [0.647, 9.518, 9.722], [0.54, 3.857, 10.398], [0.988, 2.34, 10.129], [0.404, 7.352, 8.198], [8.251, 6.157, 5.479], [1.647, 2.975, 7.277], [6.047, 0.08, 5.912], [3.878, 8.485, 11.817], [5.942, 1.275, 8.249], [3.483, 0.977, 11.232], [10.173, 9.781, 5.654], [5.384, 0.032, 9.134], [8.738, 3.546, 5.494], [3.982, 0.595, 9.74], [0.667, 8.96, 8.219], [8.694, 9.833, 10.616], [3.519, 10.049, 12.045], [4.801, 0.844, 14.272], [4.87, 1.79, 19.878], [1.89, 4.618, 22.4], [8.887, 4.612, 22.406], [0.138, 0.477, 22.108], [0.144, 7.202, 23.501], [7.307, 8.599, 19.443], [8.119, 6.87, 19.585], [7.142, 5.727, 22.121], [8.849, 1.636, 16.864], [7.142, 0.478, 22.115], [5.393, 6.058, 23.932], [0.123, 3.198, 21.917], [3.64, 1.949, 23.501], [9.211, 4.838, 14.733], [1.888, 0.809, 23.918], [3.113, 6.04, 18.639], [5.387, 3.246, 23.886], [5.306, 5.653, 15.923], [1.899, 8.502, 23.864], [3.658, 8.451, 21.913], [0.135, 1.95, 23.5], [2.086, 9.298, 16.647], [3.648, 7.204, 23.501], [2.988, 7.055, 15.815], [8.894, 8.499, 23.878], [1.77, 2.661, 18.533], [1.894, 6.062, 23.924], [1.882, 3.248, 23.867], [5.394, 9.863, 22.397], [10.454, 4.618, 16.259], [8.89, 0.804, 23.926], [3.643, 0.478, 22.106], [5.398, 8.5, 23.876], [8.189, 5.151, 18.589], [3.78, 0.029, 19.448], [5.393, 4.613, 22.409], [3.222, 8.558, 18.974], [4.238, 7.057, 19.88], [1.944, 4.411, 20.378], [6.161, 7.413, 16.552], [5.385, 0.803, 23.924], [7.208, 1.98, 15.653], [9.252, 1.896, 12.886], [7.138, 1.95, 23.508], [6.68, 3.769, 18.78], [8.889, 9.863, 22.399], [0.321, 8.437, 18.458], [8.897, 6.056, 23.93], [3.648, 3.199, 21.92], [9.727, 1.78, 19.304], [3.646, 5.726, 22.116], [0.06, 10.275, 19.334], [1.875, 0.752, 14.589], [0.403, 6.656, 16.452], [0.023, 2.37, 15.734], [8.881, 3.247, 23.884], [7.136, 3.196, 21.923], [1.892, 9.867, 22.393], [8.788, 9.82, 20.217], [0.14, 5.724, 22.115], [1.993, 7.474, 17.614], [0.341, 9.078, 14.639], [10.418, 0.579, 13.977], [8.86, 4.167, 20.309], [1.883, 10.478, 20.211], [5.686, 7.374, 18.573], [3.483, 5.127, 15.149], [8.688, 3.658, 17.018], [0.138, 8.449, 21.915], [7.146, 7.203, 23.508], [0.252, 3.496, 19.727], [7.148, 8.448, 21.918], [3.604, 0.848, 17.681], [6.622, 10.491, 14.982], [6.604, 5.838, 13.44], [1.998, 1.706, 16.558], [7.093, 8.094, 14.635], [7.25, 2.074, 19.83], [7.431, 0.921, 18.158], [7.621, 8.77, 17.416], [10.315, 4.901, 18.338], [3.789, 3.64, 19.43], [5.009, 9.034, 15.881], [9.773, 8.596, 16.315], [4.276, 3.334, 14.598], [7.242, 4.398, 15.056], [5.045, 5.112, 20.303], [2.913, 5.362, 13.297], [5.479, 9.538, 20.198], [7.218, 10.498, 12.804], [7.88, 2.674, 11.542], [2.531, 7.742, 12.359], [10.432, 0.266, 17.389], [7.319, 8.012, 11.912], [2.977, 9.145, 14.87], [1.986, 4.208, 16.106]]}, "structure_after_r2SCAN": {"cell_angstrom": [10.5, 10.5, 29.0], "elements": "O O O O O O Si Si Si O O O Si O Si Si Si Si O O O O O Si O O O Si O O Si O O O Si O O O Si O O Si O O O O O Si Si O Si O O O O O Si O O Si O Si O Si Si Si O O Si O O O O Hf Hf O Hf Hf O O Hf O O O Hf O O O O O O O Hf O Hf O O O O O Hf Hf O O O Hf Hf Hf O Hf O Hf O O O Hf O Hf O O O O O Hf O O O O O Hf O O Hf O Hf O O O Hf O O Hf Hf O O Ce O Ce O Ce O O O Ce O Ce O Ce O O O O Ce O O O Ce O", "tags": "110011000000110100011000011101011011011011000001000010111000010101010111122221121222212121222121212221222112111121121212212111122212111111112212111111111111111111111111", "positions_angstrom": [[0.639, 5.94, 11.902], [4.282, 2.156, 11.884], [2.245, 6.961, 5.854], [9.739, 0.756, 5.068], [10.069, 1.413, 10.107], [6.084, 10.189, 10.483], [4.377, 3.445, 6.636], [8.325, 4.834, 6.416], [2.793, 5.748, 6.783], [3.972, 4.904, 6.003], [1.731, 2.239, 8.706], [9.006, 8.667, 5.395], [6.443, 7.558, 13.146], [4.906, 8.214, 12.877], [6.05, 4.673, 8.644], [7.3, 9.679, 11.444], [5.438, 9.182, 6.472], [8.047, 7.608, 6.192], [8.058, 1.578, 6.838], [7.69, 6.447, 16.572], [4.129, 8.075, 10.218], [2.16, 9.079, 7.605], [0.265, 2.458, 6.644], [9.608, 6.411, 8.427], [4.755, 3.789, 8.196], [6.938, 3.809, 9.718], [8.836, 4.475, 11.892], [10.117, 10.348, 10.664], [3.973, 8.956, 5.796], [6.378, 3.018, 13.033], [6.451, 1.424, 6.716], [8.781, 0.203, 15.352], [3.029, 5.8, 10.624], [10.213, 9.863, 7.275], [10.061, 5.074, 11.08], [1.911, 1.677, 11.156], [1.187, 9.284, 5.197], [5.499, 6.014, 9.376], [4.883, 2.452, 13.38], [9.506, 5.06, 7.529], [9.452, 6.068, 9.961], [2.216, 6.194, 11.99], [5.422, 9.258, 8.115], [1.712, 4.614, 7.254], [3.032, 2.526, 6.522], [6.487, 8.022, 6.066], [5.645, 2.652, 6.004], [3.997, 6.571, 9.558], [9.346, 2.083, 5.978], [3.34, 6.514, 8.095], [2.411, 8.58, 6.069], [6.914, 4.845, 7.263], [0.101, 10.169, 12.156], [8.411, 7.38, 7.801], [0.618, 9.508, 9.717], [0.408, 3.852, 10.368], [0.908, 2.352, 10.088], [0.404, 7.352, 8.198], [8.251, 6.157, 5.479], [1.647, 2.975, 7.277], [6.047, 0.08, 5.912], [3.802, 8.556, 11.712], [5.942, 1.275, 8.249], [3.394, 1.04, 11.136], [10.173, 9.781, 5.654], [5.319, 0.049, 9.106], [8.738, 3.546, 5.494], [3.89, 0.618, 9.649], [0.667, 8.96, 8.219], [8.58, 9.907, 10.48], [3.419, 10.112, 11.955], [4.742, 1.004, 14.142], [4.643, 2.1, 19.611], [1.662, 4.908, 22.108], [8.659, 4.902, 22.114], [-0.09, 0.766, 21.816], [-0.084, 7.491, 23.209], [7.098, 8.813, 19.263], [7.99, 7.11, 19.327], [6.913, 6.017, 21.829], [8.802, 1.861, 16.725], [6.913, 0.768, 21.823], [5.165, 6.348, 23.64], [-0.105, 3.488, 21.625], [3.412, 2.238, 23.209], [9.136, 5.228, 14.58], [1.66, 1.098, 23.626], [2.86, 6.31, 18.391], [5.159, 3.536, 23.593], [5.229, 5.754, 15.876], [1.67, 8.791, 23.572], [3.429, 8.74, 21.621], [-0.093, 2.24, 23.208], [2.087, 9.573, 16.387], [3.42, 7.493, 23.208], [2.903, 7.24, 15.589], [8.666, 8.788, 23.586], [1.659, 2.756, 18.47], [1.666, 6.351, 23.632], [1.654, 3.538, 23.575], [5.166, 10.153, 22.104], [10.383, 4.731, 16.031], [8.662, 1.093, 23.634], [3.415, 0.768, 21.814], [5.17, 8.79, 23.584], [8.056, 5.376, 18.356], [3.587, 0.301, 19.203], [5.165, 4.902, 22.117], [3.046, 8.814, 18.744], [3.939, 7.277, 19.694], [1.695, 4.717, 20.091], [5.937, 7.58, 16.462], [5.157, 1.093, 23.632], [7.198, 2.23, 15.376], [9.275, 1.957, 12.788], [6.91, 2.239, 23.216], [6.528, 4.032, 18.464], [8.661, 10.152, 22.107], [0.083, 8.695, 18.056], [8.668, 6.346, 23.638], [3.42, 3.489, 21.628], [9.421, 2.027, 18.927], [3.417, 6.015, 21.824], [-0.12, 10.441, 19.026], [1.702, 0.8, 14.365], [0.337, 6.756, 16.242], [-0.085, 2.626, 15.517], [8.653, 3.536, 23.592], [6.908, 3.486, 21.631], [1.664, 10.157, 22.101], [8.571, 10.09, 19.918], [-0.088, 6.014, 21.823], [1.816, 7.779, 17.328], [0.034, 9.042, 14.527], [10.251, 0.568, 13.879], [8.67, 4.408, 20.043], [1.653, 10.664, 19.936], [5.472, 7.58, 18.461], [3.424, 5.258, 15.075], [8.541, 3.909, 16.732], [-0.09, 8.739, 21.623], [6.918, 7.493, 23.215], [0.054, 3.671, 19.495], [6.919, 8.737, 21.626], [3.555, 1.05, 17.404], [6.543, 10.711, 15.011], [6.398, 5.983, 13.318], [1.858, 1.804, 16.366], [7.023, 8.216, 14.544], [6.957, 2.292, 19.519], [7.189, 1.161, 17.787], [7.349, 8.985, 17.231], [10.173, 5.04, 18.086], [3.504, 3.923, 19.129], [4.911, 9.187, 15.7], [9.278, 8.284, 15.909], [4.286, 3.524, 14.427], [7.174, 4.544, 14.833], [4.815, 5.348, 20.012], [2.802, 5.434, 13.246], [5.303, 9.917, 19.925], [7.254, 10.598, 12.758], [7.859, 2.662, 11.427], [2.46, 7.805, 12.253], [10.558, 0.688, 17.196], [7.241, 8.106, 11.842], [2.957, 9.332, 14.624], [1.986, 4.292, 16.056]]}, "run_times": ["melt and quench of 2 cells with the learned potential PET-MAD, 64 runs (168 atoms): 2,114 to 5,692 s each on 4 vCPUs (AMD EPYC, Intel Xeon).", "r²SCAN relaxation, 128 runs (168 atoms): 595 to 18,327 s each on 16 vCPUs (AMD EPYC, Intel Xeon).", "HSE06 single point, 4 runs (168 atoms): 548 to 1,435 s each on 16 vCPUs (AMD EPYC, Intel Xeon)."]}